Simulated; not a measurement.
{"material": "amorphous Sn₄₀Ga₃₆Zn₂₄ oxide", "family": "amorphous oxide semiconductors", "design": {"base": "Sn", "second": "Ga", "second_percent": 36, "third": "Zn", "third_percent": 24, "fourth": null, "fourth_percent": 0}, "nominal_atomic_percent": {"Ga": 13.95, "O": 61.24, "Sn": 15.5, "Zn": 9.3}, "method": "One cell of this glass, which learned potentials quenched from the melt and DFT then relaxed. One cell's values scatter about the glass's. Springs kept the hot anions from pairing. So fast a quench leaves more disorder than a real glass has, and the composition may really crystallise or unmix. VASP then calculated the cells in r²SCAN+rVV10 at one k-point, without spin. A cell counts as relaxed if no force is over 0.15 eV/Å. A learned potential proposes how the ions follow a strain or a field, and directions in which it slides are pinned. That can leave one cell's modulus a fifth too high. The moduli are Voigt's averages, an upper bound. Neighbours are counted within 1.32 times the cation's usual distance to its three nearest anions, and their means are over the cations. The mean bond length averages each kind of bond's median. The formation energy is from the elements' crystals and molecules, whose runs had their own cutoff and k-meshes, with no correction. The electrons' responses are plain r²SCAN's. The spectrum is of independent electrons on a finer mesh, with the empty bands raised by HSE06's shift. Tauc's line is fitted where α is 30,000 to 200,000 per cm, and no gap is given where it ends well below the cells' lowest transitions. The index is at 633 nm, from ε∞ in a finite field, with that spectrum's dispersion.", "check_against_measurements": {"summary": "Against measurements on dense films and bulk glasses of oxides and oxynitrides, this method's mean error, and its root-mean-square error in a change, were: density 1% low and 5% (45 cases); Young's modulus 18% low and 21% (29 cases); index 1% high and 3% (34 cases); dielectric constant κ 3% low and 37% (76 cases); Tauc gap 13% low and 23% (31 cases, and 1 with no value). Over amorphous materials of all sorts, they were 1% high and 2% for 50 bond lengths, and 1% high and 13% for 53 coordination numbers. No formation energy or thermal conductivity was compared.", "properties": {"density": {"bar": "met", "least_change_taken_as_resolved": "12%"}, "Young's modulus": {"bar": "missed, with an error in a change of 21% (23% among films), against a bar of 11% and 64% for predicting no change", "least_change_taken_as_resolved": "26%"}, "refractive index": {"bar": "missed, with an error in a change of 4.1% among films, against a bar of 3.5% and 19% for predicting no change", "least_change_taken_as_resolved": "7%"}, "dielectric constant κ": {"bar": "missed, with an error in a change of 37% (45% among films), against a bar of 15% and 90% for predicting no change", "least_change_taken_as_resolved": "57%"}, "mean bond length": {"bar": "missed, with an error in a change of 2.7% among films, against a bar of 2% and 22% for predicting no change", "least_change_taken_as_resolved": "4%"}, "mean coordination number": {"bar": "missed, with an error in a change of 13% (15% among films), against a bar of 10% and 69% for predicting no change", "least_change_taken_as_resolved": "17%"}}}, "atoms_in_the_cell": {"Ga": 14, "O": 63, "Sn": 16, "Zn": 10}, "density_g_per_cm3": 5.828, "youngs_modulus_gpa": 101.86, "mean_coordination": 5.1, "mean_bond_length_angstrom": 1.993, "formation_energy_ev_per_atom": -1.78, "bulk_modulus_gpa": 119.174, "shear_modulus_gpa": 37.516, "failures": [], "structure_from_the_learned_potential": {"cubic_cell_side_angstrom": 10.914, "positions_angstrom": {"Ga": [[2.834, 7.832, 2.196], [9.53, 10.566, 3.667], [7.972, 0.287, 6.353], [5.165, 10.147, 0.313], [0.489, 3.303, 4.046], [7.031, 1.343, 1.84], [6.538, 8.224, 5.568], [3.028, 3.267, 5.104], [10.1, 0.211, 8.937], [5.684, 3.77, 3.838], [7.112, 7.621, 10.249], [8.43, 10.191, 0.215], [0.936, 8.649, 8.884], [4.718, 0.422, 5.419]], "O": [[9.753, 8.801, 3.093], [6.083, 1.423, 0.213], [6.234, 1.043, 6.43], [6.92, 4.24, 10.264], [0.507, 6.614, 8.672], [10.858, 0.66, 2.808], [6.74, 9.38, 10.782], [10.629, 6.83, 1.959], [1.379, 4.451, 10.905], [1.62, 9.371, 2.24], [7.894, 2.814, 7.826], [7.136, 2.821, 2.911], [5.599, 0.074, 2.154], [1.206, 8.125, 10.646], [2.947, 6.377, 1.049], [1.843, 2.0, 4.311], [5.552, 2.31, 8.872], [2.729, 8.871, 8.311], [3.518, 10.646, 3.826], [4.034, 4.707, 4.365], [8.343, 5.374, 2.902], [6.003, 4.874, 7.625], [9.543, 4.929, 7.429], [4.932, 7.397, 6.129], [10.09, 9.169, 8.439], [10.301, 3.306, 2.521], [1.401, 4.415, 5.285], [9.462, 4.95, 0.191], [5.397, 4.456, 2.123], [4.652, 2.158, 4.352], [3.354, 2.319, 1.345], [10.233, 2.166, 9.289], [10.327, 10.648, 0.173], [4.022, 0.059, 10.075], [8.357, 0.09, 1.923], [0.201, 10.023, 4.929], [6.859, 3.795, 5.343], [4.281, 8.935, 1.362], [2.668, 2.104, 9.167], [1.011, 10.692, 8.933], [4.365, 7.445, 3.346], [8.359, 2.51, 0.677], [4.224, 4.09, 10.65], [5.645, 9.801, 4.946], [3.902, 3.173, 6.711], [1.918, 7.284, 3.843], [7.73, 9.394, 6.629], [1.719, 4.397, 2.67], [7.061, 8.221, 3.534], [10.555, 7.25, 6.079], [0.906, 3.807, 7.831], [8.289, 7.059, 8.905], [7.146, 6.577, 0.874], [7.825, 6.959, 5.991], [3.315, 0.367, 6.555], [2.435, 6.517, 6.591], [9.978, 3.041, 5.318], [3.388, 5.638, 8.829], [8.324, 0.651, 4.58], [5.488, 7.21, 9.448], [8.993, 8.411, 0.583], [8.257, 0.351, 9.576], [9.573, 0.809, 7.155]], "Sn": [[0.095, 4.918, 1.5], [7.607, 4.524, 1.236], [3.404, 4.475, 1.577], [3.477, 6.582, 4.924], [5.906, 2.953, 6.989], [8.468, 7.303, 2.337], [9.044, 7.98, 7.25], [7.489, 2.242, 9.741], [1.549, 10.896, 3.8], [0.017, 8.849, 1.138], [5.324, 5.261, 9.446], [9.93, 2.86, 7.349], [4.254, 2.086, 10.437], [5.328, 9.176, 3.084], [2.853, 0.012, 8.39], [0.643, 5.631, 6.835]], "Zn": [[8.394, 2.691, 4.359], [7.694, 5.206, 6.653], [9.98, 1.54, 1.331], [9.697, 5.775, 9.398], [2.854, 3.895, 8.107], [2.006, 6.27, 10.168], [0.296, 8.089, 4.441], [3.875, 7.38, 7.836], [0.952, 2.979, 9.774], [4.049, 1.263, 2.713]]}}, "structure_relaxed_by_dft": {"cubic_cell_side_angstrom": 10.894, "positions_angstrom": {"Ga": [[2.827, 7.822, 2.186], [9.493, 10.546, 3.654], [7.951, 0.291, 6.35], [5.154, 10.14, 0.315], [0.492, 3.304, 4.028], [7.026, 1.333, 1.847], [6.527, 8.206, 5.551], [3.023, 3.257, 5.094], [10.078, 0.212, 8.917], [5.68, 3.764, 3.832], [7.112, 7.609, 10.238], [8.418, 10.174, 0.208], [0.935, 8.628, 8.861], [4.702, 0.426, 5.405]], "O": [[9.734, 8.77, 3.097], [6.061, 1.41, 0.215], [6.212, 1.038, 6.434], [6.913, 4.233, 10.248], [0.51, 6.6, 8.665], [10.847, 0.658, 2.811], [6.728, 9.366, 10.753], [10.614, 6.816, 1.935], [1.378, 4.447, 10.882], [1.615, 9.363, 2.252], [7.882, 2.806, 7.807], [7.135, 2.832, 2.894], [5.587, 0.073, 2.161], [1.222, 8.124, 10.633], [2.956, 6.362, 1.043], [1.836, 1.99, 4.31], [5.539, 2.311, 8.856], [2.733, 8.863, 8.28], [3.504, 10.612, 3.822], [4.03, 4.699, 4.35], [8.346, 5.362, 2.908], [5.992, 4.869, 7.614], [9.532, 4.918, 7.421], [4.926, 7.372, 6.118], [10.054, 9.145, 8.441], [10.272, 3.291, 2.504], [1.403, 4.427, 5.272], [9.436, 4.934, 0.197], [5.394, 4.45, 2.11], [4.648, 2.148, 4.336], [3.333, 2.314, 1.338], [10.199, 2.172, 9.277], [10.318, 10.642, 0.176], [4.014, 0.055, 10.036], [8.34, 0.06, 1.933], [0.179, 10.002, 4.949], [6.857, 3.789, 5.337], [4.259, 8.92, 1.353], [2.65, 2.095, 9.146], [1.006, 10.672, 8.902], [4.357, 7.43, 3.35], [8.348, 2.487, 0.67], [4.221, 4.08, 10.629], [5.643, 9.789, 4.937], [3.898, 3.163, 6.703], [1.903, 7.246, 3.827], [7.708, 9.377, 6.635], [1.718, 4.382, 2.669], [7.047, 8.206, 3.508], [10.528, 7.235, 6.075], [0.911, 3.784, 7.806], [8.268, 7.027, 8.883], [7.127, 6.556, 0.886], [7.821, 6.94, 5.953], [3.269, 0.367, 6.521], [2.419, 6.532, 6.583], [9.971, 3.041, 5.309], [3.387, 5.636, 8.814], [8.288, 0.664, 4.57], [5.477, 7.212, 9.431], [8.982, 8.383, 0.563], [8.225, 0.348, 9.54], [9.574, 0.807, 7.127]], "Sn": [[0.098, 4.908, 1.494], [7.594, 4.498, 1.25], [3.402, 4.468, 1.574], [3.462, 6.565, 4.92], [5.895, 2.95, 6.976], [8.457, 7.285, 2.33], [9.017, 7.96, 7.237], [7.471, 2.238, 9.722], [1.536, 10.873, 3.828], [0.021, 8.838, 1.137], [5.32, 5.26, 9.433], [9.913, 2.854, 7.331], [4.237, 2.08, 10.412], [5.309, 9.157, 3.079], [2.845, 0.019, 8.367], [0.642, 5.623, 6.823]], "Zn": [[8.387, 2.697, 4.349], [7.682, 5.201, 6.646], [9.991, 1.536, 1.315], [9.679, 5.751, 9.387], [2.859, 3.896, 8.101], [2.012, 6.272, 10.147], [0.298, 8.067, 4.447], [3.892, 7.378, 7.827], [0.942, 2.989, 9.747], [4.027, 1.251, 2.699]]}}, "run_times": ["melt and quench on the learned potential PET-MAD-S 1.6 (with VASP's single points, to correct its pressure), 6 runs (98 to 103 atoms): 3,058 to 5,945 s each on 16 vCPUs (AMD EPYC).", "r²SCAN+rVV10 relaxation in VASP, 6 runs (98 to 103 atoms): 829 to 3,490 s each on 16 vCPUs (AMD EPYC, Intel Xeon).", "r²SCAN response to a field in VASP, 4 runs (98 to 103 atoms): 1,593 to 3,272 s each on 16 vCPUs (AMD EPYC, Intel Xeon).", "r²SCAN+rVV10 force constants in VASP, 4 runs (98 to 103 atoms): 1,531 to 1,954 s each on 16 vCPUs (AMD EPYC, Intel Xeon).", "r²SCAN+rVV10 elastic constants in VASP, 6 runs (98 to 103 atoms): 1,700 to 4,728 s each on 16 vCPUs (AMD EPYC, Intel Xeon).", "HSE06 levels in VASP, 4 runs (98 to 103 atoms): 311 to 459 s each on 16 vCPUs (AMD EPYC, Intel Xeon).", "r²SCAN optical spectrum in VASP, 4 runs (98 to 103 atoms): 1,838 to 2,865 s each on 16 vCPUs (AMD EPYC)."]}